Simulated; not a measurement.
{"formula": "Mg2CdZnO4", "space_group": "I-42m", "property": "point defect", "of": {"defect": "Mg on Zn's site"}, "method": {"name": "HSE06 supercell at one k-point, with the atoms held where r²SCAN left them after a search in PBEsol, and corrected for its size", "program": "VASP 6.6.1, with our DFT code for the band gap and the permittivities, and pydefect 0.10.1 for the correction"}, "notes": ["Charges from +2 to −2 were calculated, in a supercell of 80 atoms whose images lie 10.4 Å apart. There, at one mean-value k-point, away from Γ, VASP relaxed 15 defect structures with PBEsol, and then, with r²SCAN, the best at each charge that the defect held. A relaxation stops, often at its first step in the second functional, once it is predicted to gain under 4 meV more in the first or 8 meV in the second, and that gain is counted. One that runs out of steps may have up to 50 meV left. The size correction (after Kumagai and Oba) uses a static permittivity of 7.2 to 7.5 by axis.", "VASP then ran HSE06 on one of the defect's structures and on the perfect cell, with the atoms held. Those are the states that were stable in r²SCAN or might become so, and the hybrid hasn't tested any other charge. The valence-band top is the perfect cell's highest level, moved by r²SCAN's step from its k-point to the true top, and the gap of 3.0 eV is HSE06's by our DFT code.", "An electron that might trap itself beside it wasn't sought. Only the nearest neighbours are listed, so longer bonds may be left out.", "The remaining notes are on the crystal's structure and ground state.", "The gap of an oxide of Zn, Cd, In or tetravalent Sn in r²SCAN is often half the real one."], "caution": "Some of these results are doubtful; see the notes after them.", "structure": {"cell": {"a": 4.707, "c": 9.241}, "sites": [["Mg", "4d", 0, 0.5, 0.25], ["Cd", "2a", 0, 0, 0], ["Zn", "2b", 0, 0, 0.5], ["O", "8i", 0.2304, 0.2304, 0.3649]], "relaxed_in": "r²SCAN", "starting_structure": "a calculated one from the Alexandria database"}, "values": {"host_band_gap_eV": 2.99, "stable_charges": [0], "transition_levels": []}, "ground_state": {"method": "r²SCAN", "program": "our DFT code", "energy_above_hull_meV_per_atom": 99, "magnetic_order": "none"}, "notes_on_the_results": {"notes": ["The defect is neutral at every Fermi level, with no level found in the gap. No positive state was found to be stable in the gap. No negative state was found to be stable in the gap.", "Counting from the valence-band top, the study from r²SCAN's energies, in the same gap, has no level in the gap.", "At a charge of 0, it has 4 O at 1.97 Å, where Zn had 4 O at 1.98 Å.", "HSE06 often makes so wide a gap too narrow, by a few tenths of an eV or, in the widest, by over 2 eV, so levels may lie further from one edge or both than is given, and one just inside the true gap may be missed."], "on_the_method": {"known_error": "This sort of defect wasn't checked systematically, but donors' levels deeper than 0.1 eV were 0.3 eV from measured ones on average, and anion vacancies' 0.5 eV."}}, "run_times": {"this_property": ["Our DFT code, r²SCAN single point (8 atoms, 5×5×5 k-mesh): 4 s on 4 vCPUs (AMD EPYC 9R45).", "Our DFT code, HSE06 single point with band energies (8 atoms, 5×5×5 k-mesh, bands at 1 k-point): 26 s on 16 vCPUs (Intel Xeon).", "Our DFT code, r²SCAN single point with band energies (8 atoms, 6×6×6 k-mesh, bands at 4 k-points): 7 s on 4 vCPUs (Intel Xeon).", "Our DFT code, r²SCAN DFPT Γ-point phonons, permittivity and Born charges with their ground state (8 atoms, 128 k-points, further k-points of its own for the field's response): 39 s on 4 vCPUs (AMD EPYC).", "pydefect, finite-size charge corrections, 17 runs: 2 to 3 s each on 4 vCPUs, summing to 39 s.", "Its runs, timed or not, include those on the perfect crystal, and the semilocal search for the defect's structures."]}}